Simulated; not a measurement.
{"formula": "RhNb3(PO4)6", "space_group": "R3", "property": "Seebeck coefficient against doping and temperature", "of": {"carriers": "holes"}, "method": {"name": "Boltzmann equation at a constant relaxation time, on HSE06's bands with spin–orbit coupling, as our own script fitted them to its levels and r²SCAN's", "program": "The DFT code and BoltzTraP2 26.3.1", "known_error": "In our only tests with gaps over 1 eV in r²SCAN, on three oxides and TiCoSb, whose gaps reach 2.2 eV, it fell short of all 14 measured coefficients, typically by a third."}, "notes": ["Each mass is that of one parabolic band with as many holes and the same conductivity or Seebeck coefficient.", "The values without an axis are for grains of all orientations side by side.", "While one sign of carrier conducts, the coefficient depends on how the relaxation time changes with energy, and not on its length. The second set of values has scattering in proportion to the density of states, which in doped crystals missed measurements by more, nearly always falling short, and sometimes had the wrong sign.", "The highest power factor is sought among the dopings of 10¹⁷ to 10²¹ per cm³ that give the coefficient the carriers' own sign, and leave the Fermi level within 0.5 eV of the gap.", "Doping only moves the Fermi level in the static crystal's bands, which is crude at 10²¹ per cm³. Phonon drag and polarons are left out, and whether the crystal can be so doped or so heated isn't calculated.", "The remaining notes are on the crystal's structure and ground state.", "In our tests on compounds of Rh, Ir, Pd, Pt or Au with oxygen or a halogen, the gap in r²SCAN was typically 30 to 50% narrower than HSE06's, which may itself be too wide."], "caution": "Some of these results are doubtful; see the notes after them.", "values": {"net_doping_per_cm3": [1e+18, 1e+19, 1e+20, 1e+21], "seebeck_coefficient_microvolt_per_K": {"300 K": [725, 527, 326, 108], "600 K": [754, 556, 357, null], "900 K": [802, 604, 406, null]}, "seebeck_coefficient_with_scattering_by_density_of_states_microvolt_per_K": {"300 K": [726, 527, null, null], "600 K": [757, 559, null, null], "900 K": [null, null, null, null]}, "seebeck_coefficient_by_axis_microvolt_per_K": {"a": {"300 K": [null, null, null, null], "600 K": [null, null, null, null], "900 K": [null, null, null, null]}, "c": {"300 K": [null, null, null, null], "600 K": [null, null, null, null], "900 K": [null, null, null, null]}}, "conductivity_over_relaxation_time_1e18_per_ohm_m_s": {"300 K": [null, null, null, null], "600 K": [null, null, null, null], "900 K": [null, null, null, null]}, "conductivity_over_relaxation_time_by_axis_1e18_per_ohm_m_s": {"a": {"300 K": [null, null, null, null], "600 K": [null, null, null, null], "900 K": [null, null, null, null]}, "c": {"300 K": [null, null, null, null], "600 K": [null, null, null, null], "900 K": [null, null, null, null]}}, "fermi_level_below_the_valence_band_top_eV": {"300 K": [-0.21, -0.15, -0.09, -0.02], "600 K": [-0.42, -0.31, -0.19, -0.05], "900 K": [-0.65, -0.47, -0.29, -0.1]}, "conductivity_mass_in_electron_masses": {"300 K": [null, null, null, null], "600 K": [null, null, null, null], "900 K": [null, null, null, null]}, "seebeck_mass_in_electron_masses": {"300 K": [6.0, 6.0, 5.8, null], "600 K": [null, null, null, null], "900 K": [null, null, null, null]}, "highest_power_factor_over_relaxation_time_1e10_W_per_m_K2_s": {"300 K": null, "600 K": null, "900 K": null}, "doping_at_that_power_factor_per_cm3": {"300 K": null, "600 K": null, "900 K": null}, "seebeck_coefficient_at_that_power_factor_microvolt_per_K": {"300 K": null, "600 K": null, "900 K": null}, "gap_of_these_bands_eV": 3.23}, "structure": {"cell": {"a": 8.567, "c": 22.302}, "sites": [["Rh", "3a", 0, 0, 0.0021], ["Nb", "3a", 0, 0, 0.217], ["Nb", "3a", 0, 0, 0.4987], ["Nb", "3a", 0, 0, 0.7131], ["P", "9b", 0.0056, 0.2798, 0.1044], ["P", "9b", 0.0082, 0.7183, 0.6076], ["O", "9b", 0.001, 0.8131, 0.2661], ["O", "9b", 0.0073, 0.8185, 0.5504], ["O", "9b", 0.0586, 0.2168, 0.7595], ["O", "9b", 0.0746, 0.2202, 0.0524], ["O", "9b", 0.1466, 0.4786, 0.1162], ["O", "9b", 0.1588, 0.4743, 0.8293], ["O", "9b", 0.1774, 0.7163, 0.3271], ["O", "9b", 0.1909, 0.7384, 0.6143]], "relaxed_in": "r²SCAN", "starting_structure": "a guess, made by putting other elements into another crystal's structure, and relaxing or resizing it with learned potentials"}, "ground_state": {"method": "r²SCAN", "program": "dft", "energy_above_hull_meV_per_atom": 0, "magnetic_order": "none"}, "notes_on_the_results": {"notes": ["The holes are so heavy that they may hop rather than move in bands, which the calculation assumes.", "The bands are r²SCAN's, corrected by a fit to HSE06's own levels at 23 k-points. Near the edges the fit misses a point that is left out of it by about 2 meV, on average.", "The bands have a gap of 3.23 eV.", "Within 0.3 eV of their top, the valence bands have maxima at the zone-boundary point k = (0.5, 0, 0.5) (one valley, in one spin–orbit branch), at the zone-boundary point k = (0, 0, 1.5) (one valley, in one spin–orbit branch, 0.01 eV lower), at the zone-boundary point k = (0, 0.5, 1) (one valley, 0.22 eV lower) and at the zone-boundary point k = (0, 0, 1.5) (one valley, 0.23 eV lower). Here k is in the reciprocal axes of the conventional cell. Valleys with a barrier of under 15 meV between them count as one. Where the coupling parts the spins, a valley that is named for a point may lie beside it. Where two bands cross, the interpolation can make the crossing look like a valley.", "The sums count the calculated bands' states within 1.2 eV of the band edges, with BoltzTraP2's limit on the Fermi function's argument (fd._FD_XMAX) set to 60. For the second set, our script finds the mean squared velocity at each energy in bins of 0.005 meV, on up to eight randomly shifted k-meshes.", "BoltzTraP2 interpolated the bands from 39 k-points that symmetry leaves distinct, and misses further points near the edges by about 3 meV. As a check, the sums were repeated with those further points in the interpolation, with other random shifts. That changes the given tables of Seebeck coefficients and conductivities by 10% or less, with a coefficient's size taken as at least 86 μV/K and at most 500. Any that it changes by over 10%, or doesn't give, is null, as is an axis's coefficient wherever its conductivity is. So is any mass or power factor that rests on one, or itself changes by over 10%, or whose best doping isn't settled."]}, "run_times": {"this_property": ["r²SCAN+SOC single point with band energies, 4 runs (34 atoms, 25 k-points): from 32 s (bands at 4 k-points) to 2.3 min (bands at 39 k-points) on 16 vCPUs (Intel Xeon), summing to 5.2 min.", "Gaussian-process model of a hybrid's correction to the bands, 3 runs: 1 to 2 s each on 4 vCPUs (AMD EPYC), summing to 5 s.", "HSE06+SOC single point with band energies, 3 runs (34 atoms, 2×2×2 k-mesh, light settings): from 86 s (bands at 1 k-point) to 7.0 min (bands at 9 k-points) on 32 vCPUs (Intel Xeon), summing to 15 min.", "BoltzTraP2, band interpolation and Boltzmann transport, 2 runs (34 atoms, 28 bands): 22 s (79 irreducible k-points) and 29 s (39 irreducible k-points) on 4 vCPUs (AMD EPYC).", "BoltzTraP2, band interpolation and search for valleys (34 atoms, 28 bands, 39 irreducible k-points): 4 s on 4 vCPUs (AMD EPYC).", "Together these used 9.3 vCPU-hours."]}}